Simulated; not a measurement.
{"series": "Ions by the loss of Cl from MoClₙ(NCMe)2, in the gas", "what_changes": "the number of Cl ligands, n", "about": "These values are gathered from the members' own records, and the series may have further members that aren't given here. A pair of members is compared in the methods that have both. The methods disagree on it if two put it in opposite orders, each by more than any stated margin, and it's otherwise too close to tell if one is within that margin. Signs are counted likewise. A percentage is null where the mean size is within the margin. Agreement between methods doesn't show that they're right.", "quantities": [{"quantity": "the threshold at 0 K of dissociative attachment, with the electron on what is lost, in eV", "methods_and_checks": ["A threshold is the least energy that an electron has to bring for the parts at rest, with no barrier or resonance calculated, and a negative one means that the step gives out energy. Single points in PySCF, in a triple-zeta basis with diffuse functions (quadruple zeta for CCSD(T)), on ωB97X-D3(BJ) structures, with a shared spin–orbit shift and, unless the value is vertical, zero-point energy. A member may never have been made. Each ion has the lowest form that any start reached. Other isomers weren't searched for, and may lie lower. Thresholds of attachment aren't checked against measurements."], "members": [{"member": "e⁻ + MoCl(NCMe)2 → Mo(NCMe)2 + Cl⁻", "note": "MoCl(NCMe)2 has 2 further Mo–C contacts at a bonding distance (1.99 Å). Mo(NCMe)2 has 2 further Mo–C contacts at a bonding distance (2.01 Å).", "ωB97M-V": 1.03, "PBE0-D3(BJ)": 1.12, "r²SCAN-D4": 1.17, "B2GP-PLYP-D3(BJ)": 1.28, "CCSD(T)": 1.14}, {"member": "e⁻ + MoCl2(NCMe)2 → MoCl(NCMe)2 + Cl⁻", "note": "MoCl2(NCMe)2 has 1 further Mo–C contact at a bonding distance (1.94 Å). MoCl(NCMe)2 has 2 further Mo–C contacts at a bonding distance (1.99 Å). The methods disagree on the spin of MoCl2(NCMe)2: the quintet is lower in ωB97M-V, by up to 0.07 eV. The relaxed MoCl2(NCMe)2 is taken as the singlet in every method.", "ωB97M-V": -0.43, "PBE0-D3(BJ)": -0.59, "r²SCAN-D4": -0.63, "B2GP-PLYP-D3(BJ)": -0.51}, {"member": "e⁻ + MoCl3(NCMe)2 → MoCl2(NCMe)2 + Cl⁻", "note": "MoCl2(NCMe)2 has 1 further Mo–C contact at a bonding distance (1.94 Å). The methods disagree on the spin of MoCl2(NCMe)2: the quintet is lower in ωB97M-V, by up to 0.07 eV. The relaxed MoCl2(NCMe)2 is taken as the singlet in every method.", "ωB97M-V": -0.09, "PBE0-D3(BJ)": -0.15, "r²SCAN-D4": -0.2, "B2GP-PLYP-D3(BJ)": -0.23}, {"member": "e⁻ + MoCl4(NCMe)2 → MoCl3(NCMe)2 + Cl⁻", "ωB97M-V": -0.81, "PBE0-D3(BJ)": -0.63, "r²SCAN-D4": -0.49, "B2GP-PLYP-D3(BJ)": -0.55}], "agreement": {"margin": 0.05, "all methods": {"on_each_member's_sign": {"agree": 4, "disagree": 0}, "on_each_pair's_order": {"agree": 5, "disagree": 1}}, "PBE0-D3(BJ) against ωB97M-V": {"on_each_member's_sign": {"agree": 4, "disagree": 0}, "on_each_pair's_order": {"agree": 5, "disagree": 0, "too_close_to_tell": 1}, "mean_difference": 0.0125, "mean_absolute_difference_as_percent_of_the_mean_size": 20.8, "mean_absolute_difference_in_changes_between_members_as_percent_of_their_mean_size": 20.0}, "r²SCAN-D4 against ωB97M-V": {"on_each_member's_sign": {"agree": 4, "disagree": 0}, "on_each_pair's_order": {"agree": 5, "disagree": 1}, "mean_difference": 0.0375, "mean_absolute_difference_as_percent_of_the_mean_size": 32.6, "mean_absolute_difference_in_changes_between_members_as_percent_of_their_mean_size": 30.9}, "B2GP-PLYP-D3(BJ) against ωB97M-V": {"on_each_member's_sign": {"agree": 4, "disagree": 0}, "on_each_pair's_order": {"agree": 5, "disagree": 0, "too_close_to_tell": 1}, "mean_difference": 0.0725, "mean_absolute_difference_as_percent_of_the_mean_size": 30.9, "mean_absolute_difference_in_changes_between_members_as_percent_of_their_mean_size": 26.1}}}, {"quantity": "the threshold at 0 K of dissociative ionisation, in eV", "methods_and_checks": ["A threshold is the least energy that an electron has to bring for the parts at rest, with no barrier or resonance calculated, and a negative one means that the step gives out energy. Single points in PySCF, in a triple-zeta basis with diffuse functions (quadruple zeta for CCSD(T)), on ωB97X-D3(BJ) structures, with a shared spin–orbit shift and, unless the value is vertical, zero-point energy. A member may never have been made. Each ion has the lowest form that any start reached. Other isomers weren't searched for, and may lie lower. The check that follows covers only the members that are marked as within it. On 16 measured thresholds of dissociative ionisation (of halomethanes, three hydrides and three carbonyls), ωB97M-V is off by a mean of 0.25 eV (2.1%), which passes the limit of 3% that was set beforehand, as do its trends."], "members": [{"member": "e⁻ + MoCl(NCMe)2 → Mo(NCMe)2⁺ (rearranged) + Cl + 2 e⁻", "note": "MoCl(NCMe)2 has 2 further Mo–C contacts at a bonding distance (1.99 Å). Mo(NCMe)2⁺ has 2 stretched or broken Mo–C bonds (3.30 Å). So this value isn't comparable with an intact ion's. CCSD(T) is unsure, since its triples move it by 1.01 eV for this value.", "ωB97M-V": 9.73, "PBE0-D3(BJ)": 9.95, "r²SCAN-D4": 10.22, "B2GP-PLYP-D3(BJ)": 10.1, "CCSD(T)": 9.98}, {"member": "e⁻ + MoCl2(NCMe)2 → MoCl(NCMe)2⁺ (rearranged) + Cl + 2 e⁻", "note": "MoCl2(NCMe)2 has 1 further Mo–C contact at a bonding distance (1.94 Å). MoCl(NCMe)2⁺ has 2 stretched or broken Mo–C bonds (3.23, 3.30 Å). So this value isn't comparable with an intact ion's. The methods disagree on the spin of MoCl2(NCMe)2: the quintet is lower in ωB97M-V, by up to 0.07 eV. The relaxed MoCl2(NCMe)2 is taken as the singlet in every method.", "ωB97M-V": 9.57, "PBE0-D3(BJ)": 9.63, "r²SCAN-D4": 9.85, "B2GP-PLYP-D3(BJ)": 9.83}, {"member": "e⁻ + MoCl3(NCMe)2 → MoCl2(NCMe)2⁺ (rearranged) + Cl + 2 e⁻", "note": "MoCl2(NCMe)2⁺ has 1 stretched or broken Mo–C bond (3.27 Å). So this value isn't comparable with an intact ion's.", "ωB97M-V": 9.61, "PBE0-D3(BJ)": 9.54, "r²SCAN-D4": 9.59, "B2GP-PLYP-D3(BJ)": 9.59}, {"member": "e⁻ + MoCl4(NCMe)2 → MoCl3(NCMe)2⁺ + Cl + 2 e⁻", "ωB97M-V": 8.89, "PBE0-D3(BJ)": 8.86, "r²SCAN-D4": 8.94, "B2GP-PLYP-D3(BJ)": 8.88}], "agreement": {"margin": 0.05, "all methods": {"on_each_member's_sign": {"agree": 4, "disagree": 0}, "on_each_pair's_order": {"agree": 5, "disagree": 0, "too_close_to_tell": 1}}, "PBE0-D3(BJ) against ωB97M-V": {"on_each_member's_sign": {"agree": 4, "disagree": 0}, "on_each_pair's_order": {"agree": 5, "disagree": 0, "too_close_to_tell": 1}, "mean_difference": 0.045, "mean_absolute_difference_as_percent_of_the_mean_size": 1.0, "mean_absolute_difference_in_changes_between_members_as_percent_of_their_mean_size": 37.5}, "r²SCAN-D4 against ωB97M-V": {"on_each_member's_sign": {"agree": 4, "disagree": 0}, "on_each_pair's_order": {"agree": 5, "disagree": 0, "too_close_to_tell": 1}, "mean_difference": 0.2, "mean_absolute_difference_as_percent_of_the_mean_size": 2.2, "mean_absolute_difference_in_changes_between_members_as_percent_of_their_mean_size": 68.8}, "B2GP-PLYP-D3(BJ) against ωB97M-V": {"on_each_member's_sign": {"agree": 4, "disagree": 0}, "on_each_pair's_order": {"agree": 5, "disagree": 0, "too_close_to_tell": 1}, "mean_difference": 0.15, "mean_absolute_difference_as_percent_of_the_mean_size": 1.7, "mean_absolute_difference_in_changes_between_members_as_percent_of_their_mean_size": 56.2}}}, {"quantity": "the threshold at 0 K of dissociative attachment, with the electron on what remains, in eV", "methods_and_checks": ["A threshold is the least energy that an electron has to bring for the parts at rest, with no barrier or resonance calculated, and a negative one means that the step gives out energy. Single points in PySCF, in a triple-zeta basis with diffuse functions (quadruple zeta for CCSD(T)), on ωB97X-D3(BJ) structures, with a shared spin–orbit shift and, unless the value is vertical, zero-point energy. A member may never have been made. Each ion has the lowest form that any start reached. Other isomers weren't searched for, and may lie lower. Thresholds of attachment aren't checked against measurements."], "members": [{"member": "e⁻ + MoCl(NCMe)2 → Mo(NCMe)2⁻ (rearranged) + Cl", "note": "MoCl(NCMe)2 has 2 further Mo–C contacts at a bonding distance (1.99 Å). Mo(NCMe)2⁻ has 1 stretched or broken Mo–N bond (3.36 Å), 1 stretched or broken C–C bond (3.06 Å) and 1 new Mo–C contact at a bonding distance (2.17 Å). So this value isn't comparable with an intact ion's. That form came from a start with a ligand already split, which anions with most other ligands didn't have. The methods disagree on the spin of Mo(NCMe)2⁻: the doublet is lower in B2GP-PLYP-D3(BJ), by up to 0.04 eV. The relaxed Mo(NCMe)2⁻ is taken as the quartet in every method.", "ωB97M-V": 2.53, "PBE0-D3(BJ)": 2.85, "r²SCAN-D4": 2.93, "B2GP-PLYP-D3(BJ)": 2.89, "CCSD(T)": 2.61}, {"member": "e⁻ + MoCl2(NCMe)2 → MoCl(NCMe)2⁻ (rearranged) + Cl", "note": "MoCl2(NCMe)2 has 1 further Mo–C contact at a bonding distance (1.94 Å). MoCl(NCMe)2⁻ has 1 stretched or broken Mo–N bond (3.25 Å), 1 stretched or broken C–C bond (2.95 Å) and 1 new Mo–C contact at a bonding distance (2.12 Å). So this value isn't comparable with an intact ion's. That form came from a start with a ligand already split, which anions with most other ligands didn't have. The methods disagree on the spin of MoCl2(NCMe)2: the quintet is lower in ωB97M-V, by up to 0.07 eV. The relaxed MoCl2(NCMe)2 is taken as the singlet in every method.", "ωB97M-V": 1.11, "PBE0-D3(BJ)": 1.22, "r²SCAN-D4": 1.2, "B2GP-PLYP-D3(BJ)": 1.08}, {"member": "e⁻ + MoCl3(NCMe)2 → MoCl2(NCMe)2⁻ (rearranged) + Cl", "note": "MoCl2(NCMe)2⁻ has 1 stretched or broken Mo–N bond (3.32 Å), 1 stretched or broken C–C bond (3.07 Å) and 1 new Mo–C contact at a bonding distance (2.12 Å). So this value isn't comparable with an intact ion's. That form came from a start with a ligand already split, which anions with most other ligands didn't have. ", "ωB97M-V": 1.3, "PBE0-D3(BJ)": 1.42, "r²SCAN-D4": 1.36, "B2GP-PLYP-D3(BJ)": 1.32}, {"member": "e⁻ + MoCl4(NCMe)2 → MoCl3(NCMe)2⁻ (as loosely held pieces) + Cl", "note": "MoCl3(NCMe)2⁻ has 2 stretched or broken Mo–N bonds (3.31, 6.57 Å), 1 stretched or broken C–C bond (2.85 Å) and 2 new Mo–C contacts at a bonding distance (2.08, 2.15 Å). Without the long bonds, its pieces are C2H3Cl3MoN (Hirshfeld charge -0.91) and C2H3N (Hirshfeld charge -0.09). So this value isn't comparable with an intact ion's. That form came from a start with a ligand already split, which anions with most other ligands didn't have. The quintet of MoCl3(NCMe)2⁻ lies too close to its triplet to be sure of its spin.", "ωB97M-V": 0.75, "PBE0-D3(BJ)": 0.99, "r²SCAN-D4": 1.06, "B2GP-PLYP-D3(BJ)": 0.92}], "agreement": {"margin": 0.05, "all methods": {"on_each_member's_sign": {"agree": 4, "disagree": 0}, "on_each_pair's_order": {"agree": 6, "disagree": 0}}, "PBE0-D3(BJ) against ωB97M-V": {"on_each_member's_sign": {"agree": 4, "disagree": 0}, "on_each_pair's_order": {"agree": 6, "disagree": 0}, "mean_difference": 0.198, "mean_absolute_difference_as_percent_of_the_mean_size": 13.9, "mean_absolute_difference_in_changes_between_members_as_percent_of_their_mean_size": 13.6}, "r²SCAN-D4 against ωB97M-V": {"on_each_member's_sign": {"agree": 4, "disagree": 0}, "on_each_pair's_order": {"agree": 6, "disagree": 0}, "mean_difference": 0.215, "mean_absolute_difference_as_percent_of_the_mean_size": 15.1, "mean_absolute_difference_in_changes_between_members_as_percent_of_their_mean_size": 22.4}, "B2GP-PLYP-D3(BJ) against ωB97M-V": {"on_each_member's_sign": {"agree": 4, "disagree": 0}, "on_each_pair's_order": {"agree": 6, "disagree": 0}, "mean_difference": 0.13, "mean_absolute_difference_as_percent_of_the_mean_size": 10.2, "mean_absolute_difference_in_changes_between_members_as_percent_of_their_mean_size": 23.9}}}]}